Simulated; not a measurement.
{"formula": "SrCdOS", "space_group": "P6_3mc", "property": "spin–orbit splittings at the band edges", "method": {"name": "r²SCAN with spin–orbit coupling", "program": "dft", "known_error": "In our tests on 11 semiconductors with no atom heavier than tellurium, r²SCAN's split-off energies were typically 5% under the measured ones (in Carrier and Wei, arXiv:cond-mat/0403409), while its gaps are usually too narrow, and its spin splittings have had only one test against measurement (Sakano et al., arXiv:1205.3005)."}, "notes": ["The bands, and so the gap, were made self-consistent with spin–orbit coupling, with no atom moved.", "The remaining notes are on the crystal's structure and ground state.", "The gap of an oxide of Zn, Cd, In or tetravalent Sn in r²SCAN is often half the real one."], "values": {"r²SCAN_gap_without_the_coupling_eV": 2.4, "r²SCAN_gap_with_the_coupling_eV": 2.38, "valence_top_at": "Γ", "conduction_bottom_at": "Γ", "valence_spin_splitting_meV": 0, "valence_spin_splitting_coefficient_α_eV_Å": "under 0.05", "conduction_spin_splitting_meV": 0, "conduction_spin_splitting_coefficient_α_eV_Å": "under 0.05"}, "structure": {"cell": {"a": 4.03, "c": 12.288}, "sites": [["Sr", "2b", "1/3", "2/3", 0], ["Cd", "2a", 0, 0, 0.2336], ["O", "2a", 0, 0, 0.0612], ["S", "2b", "1/3", "2/3", 0.3217]], "relaxed_in": "r²SCAN", "starting_structure": "a calculated one from the Open Quantum Materials Database"}, "ground_state": {"method": "r²SCAN", "program": "dft", "energy_above_hull_meV_per_atom": 0, "magnetic_order": "none"}, "notes_on_the_results": {"notes": ["Without the coupling, neither edge is a threefold level that lies clear of the other bands, so no split-off energy is given.", "Spins at the valence edge: the band's two branches lie within 1 meV of each other. Near Γ they have no splitting that is linear in k, or one with a coefficient under 0.05 eV Å.", "Spins at the conduction edge: the band's two branches lie within 1 meV of each other. Near Γ they have no splitting that is linear in k, or one with a coefficient under 0.05 eV Å. The fit gives about 0.025, which is too small to be resolved here."]}, "run_times": {"this_property": ["r²SCAN+SOC single point with band energies (8 atoms, 72 k-points, with a search for the band edges over many further k-points): 16 s on 16 vCPUs (Intel Xeon)."]}}